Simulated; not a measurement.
{"formula": "Ba2Cd2Sb3", "space_group": "C2/m", "property": "band gap", "method": {"name": "HSE06, without phonons or spin–orbit coupling, but for the values that name the coupling", "program": "dft"}, "notes": ["HSE06's band edges were sought on its k-mesh, at points where the ground state's bands lie at or near their edges, and where its own levels pointed to a narrower gap. So a place that symmetry doesn't fix is usually taken from those bands, and is only rough.", "The change that spin–orbit coupling makes to the gap is from HSE06 made self-consistent with it.", "In our tests on 16 gaps under 4 eV, HSE06 with the coupling was 0.2 eV narrower than measured on average, and it can be 1 eV narrower in an ionic crystal.", "Coordinates of k are in the reciprocal axes of the conventional cell."], "structure": {"cell": {"a": 18.131, "b": 4.846, "c": 13.45, "beta": 126.84}, "sites": [["Ba", "4i", 0.1018, 0, 0.4439], ["Ba", "4i", 0.2359, 0, 0.8372], ["Cd", "4i", 0.0908, 0, 0.1529], ["Cd", "4i", 0.4581, 0, 0.1897], ["Sb", "4i", 0.1126, 0, 0.9572], ["Sb", "4i", 0.3454, 0, 0.6971], ["Sb", "4i", 0.4193, 0, 0.375]], "relaxed_in": "r²SCAN+rVV10", "starting_structure": "a measured one from the Crystallography Open Database"}, "values": {"band_gap_eV": 0.51, "gap_type": "indirect, but nearly direct", "valence_top_at": "near k = (0.41, 0, 0.19)", "conduction_bottom_at": "zone-boundary point k = (1, 0, 0)", "least_direct_gap_eV": 0.53, "least_direct_gap_at": "near k = (0.54, 0, 0.1)", "band_gap_with_spin_orbit_eV": 0.42, "gap_type_with_spin_orbit": "indirect", "least_direct_gap_with_spin_orbit_eV": 0.47}, "ground_state": {"method": "r²SCAN+rVV10", "program": "dft", "energy_above_hull_meV_per_atom": 0, "band_gap_eV": 0.24, "band_gap_with_spin_orbit_eV": 0.18, "magnetic_order": "none"}, "notes_on_the_results": {"notes": ["At their nearest, the two edges' k-points lie 0.21 Å⁻¹ apart.", "The coupling changes the ground state's gap, and its direct gaps on average, by so little that the bands are taken not to be inverted by it."], "on_the_method": {"known_error": "In our tests on 27 semiconductors to which it gave under 1 eV, HSE06 missed the measured gap by 0.2 eV on average."}}, "run_times": {"this_property": ["HSE06 single point with band energies, 3 runs (14 atoms, 36 k-points): from 49 s (bands at 6 k-points) to 59 s (bands at 11 k-points) on 32 vCPUs (AMD EPYC), summing to 2.6 min.", "HSE06 single point with band energies, 6 runs (14 atoms): from 43 s (10 k-points, bands at 9 k-points) to 76 s (24 k-points, bands at 10 k-points) on 16 vCPUs (AMD EPYC), summing to 5.4 min.", "HSE06+SOC single point with band energies, 3 runs (14 atoms, 24 k-points): from 7.7 min (bands at 3 k-points) to 12 min (bands at 10 k-points) on 16 vCPUs (AMD EPYC), summing to 29 min.", "Together these used 11 vCPU-hours."]}}